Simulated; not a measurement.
{"formula": "Ni3Zn", "space_group": "Pmmn", "property": "optical response and colour of a metal", "method": {"name": "r²SCAN", "program": "dft", "known_error": "In our tests on 21 metals, its reflectance near 633 nm missed the measured one by 4 percentage points in the median, but by 19 to 28 in copper, TiN and AuAl₂, and in an earlier test by 38 in VN."}, "notes": ["The spectrum is that of independent particles, without local fields or spin–orbit coupling. The free electrons' damping isn't calculated, but taken as 0.1 eV. The transitions between bands are smeared by 0.1 eV, and their lifetimes, which would smooth peaks and dips, are left out.", "A reflectance is a flat surface's at normal incidence, and the colour is that of its mirror reflection in daylight. They and ε are means over polarisations. The film is free-standing and has that mean ε, and the sunlight is AM1.5G. The sphere is far smaller than the wavelength, and a value for a range is a mean over photon energy.", "These are the figures of the magnetic order that is given, and can change much with that order. The plasma energy and colour can be far off if the moments are false.", "The lowest plasmon is taken as the first energy at which ε₁ rises through zero with an ε₂ under 2, or under 5 if that zero is sharp. The strongest peak of energy loss can lie far higher. Over 8 eV ε₁ often grazes zero, so the plasmon can be many eV wide, and another zero could have counted. Its energy hasn't been tested against measurement.", "The remaining notes are on the crystal's structure and ground state.", "r²SCAN can give a metal moments that are too large, or that the real one lacks, and can choose the wrong order."], "structure": {"origin_choice": 2, "cell": {"a": 4.09, "b": 5.046, "c": 4.278}, "sites": [["Ni", "2a", 0.25, 0.25, 0.1771], ["Ni", "4e", 0.25, 0.501, 0.6696], ["Zn", "2b", 0.25, 0.75, 0.1696]], "relaxed_in": "r²SCAN", "starting_structure": "a calculated one from the Open Quantum Materials Database"}, "values": {"unscreened_plasma_energy_of_free_electrons_eV": 5.22, "least_unscreened_plasma_energy_over_polarisations_eV": 4.7, "polarisation_of_plasmon_and_onset": "along a", "lowest_plasmon_eV": 13.14, "interband_onset_eV": null, "reflectance_percent": {"450 nm": 60, "550 nm": 66, "633 nm": 68, "650 nm": 68}, "permittivity_at_633_nm": {"ε1": -13, "ε2": 19}, "interband_ε2": {"0.5 eV": 72, "0.75 eV": 53, "1 eV": 46, "1.25 eV": 35, "1.5 eV": 28, "2 eV": 18, "3 eV": 9.0, "5 eV": 7.6}, "plasmonic_quality_−ε1/ε2_at_633_nm": 0.65, "colour_CIELAB": {"L*": 85, "a*": 0, "b*": 5, "C*": 5}, "sunlight_absorbed_by_an_opaque_piece_percent": 31, "daylight_through_a_10_nm_film_percent": 25, "width_of_hyperbolic_range_eV": 0.0, "absorption_of_a_small_sphere_in_water_um2_per_um3": {"400 to 700 nm": 19, "700 to 1350 nm": 3.8}, "mean_interband_ε2_from_800_to_2500_nm": 45}, "ground_state": {"method": "r²SCAN", "program": "dft", "energy_above_hull_meV_per_atom": 37, "magnetic_order": "ferromagnetic"}, "notes_on_the_results": {"notes": ["The free electrons' plasma energy is 5.22 eV (5.6 along a, 4.7 along b and 5.3 along c). The plasmon is given for light polarised along a, where the crystal conducts best. That polarisation's ε₁ first rises through zero at 7.13 eV, but with an ε₂ of 3.8 that is too damped to count as a plasmon. With such a loss a zero counts only if its width is under a fifth of its energy, and this one's width is 6.31 eV. The lowest zero that is sharp, or has little loss, is the plasmon at 13.14 eV.", "For light polarised along a, the ε₂ of the transitions between bands is already over 1 at 0.3 eV, the lowest energy that is looked at, so no onset is given. A clear window, in which it stays under 1 just above the plasmon, is looked for only where the plasmon lies under 5 eV.", "At 633 nm, depending on the polarisation, it reflects 66% along a, 70% along b and 68% along c, a contrast of 4 points.", "The absorption of a small sphere of it in water has no strong, clear peak between 0.5 and 5 eV, but rises to 62 μm² per μm³ by 5 eV. The sphere's plasmon needs ε₁ near −3.5 and a small ε₂.", "From 7.14 eV to 7.45 eV, ε₁ is negative for one polarisation and positive for another. But to count as hyperbolic it has to be larger in size than ε₂ in both, and no such range is 0.05 eV wide. Within that stretch it comes nearest at 7.28 eV, where ε is 0.19 + 4.0i along a, −0.70 + 3.5i along b and −0.71 + 3.2i along c.", "The remaining notes are on the crystal's structure and ground state.", "Another structure of this formula, one from the Materials Project in space group I4/mmm, lies 17 meV per atom below the crystal."]}, "run_times": {"this_property": ["r²SCAN single point with independent-particle optics (8 atoms, 1,008 k-points, 504-point k-mesh for the optics, 132 bands, k·p interpolation between the k-points, spin-polarised): 2.4 min on 16 vCPUs (Intel Xeon)."]}}